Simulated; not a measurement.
{"material": "amorphous Si₉₁Mg₉ oxynitride with 41% N", "family": "silicate glasses and oxynitrides", "design": {"base": "Si", "second": "Mg", "second_percent": 9, "third": null, "third_percent": 0, "fourth": null, "fourth_percent": 0, "nitrogen": 41}, "nominal_atomic_percent": {"Mg": 3.48, "N": 25.14, "O": 36.18, "Si": 35.2}, "method": "One cell of this glass, which learned potentials quenched from the melt and DFT then relaxed. One cell's values scatter about the glass's. Springs kept the hot anions from pairing. So fast a quench leaves more disorder than a real glass has, and the composition may really crystallise or unmix. VASP then calculated the cells in r²SCAN+rVV10 at one k-point, without spin. A cell counts as relaxed if no force is over 0.15 eV/Å. A learned potential proposes how the ions follow a strain or a field, and directions in which it slides are pinned. That can leave one cell's modulus a fifth too high. The moduli are Voigt's averages, an upper bound. Neighbours are counted within 1.32 times the cation's usual distance to its three nearest anions, and their means are over the cations. The mean bond length averages each kind of bond's median. The formation energy is from the elements' crystals and molecules, whose runs had their own cutoff and k-meshes, with no correction. The electrons' responses are plain r²SCAN's. The spectrum is of independent electrons on a finer mesh, with the empty bands raised by HSE06's shift. Tauc's line is fitted where α is 30,000 to 200,000 per cm, and no gap is given where it ends well below the cells' lowest transitions. The index is at 633 nm, from ε∞ in a finite field, with that spectrum's dispersion.", "check_against_measurements": {"summary": "Against measurements on dense films and bulk glasses of oxides and oxynitrides, this method's mean error, and its root-mean-square error in a change, were: density 1% low and 5% (45 cases); Young's modulus 18% low and 21% (29 cases); index 1% high and 3% (34 cases); dielectric constant κ 3% low and 37% (76 cases); Tauc gap 13% low and 23% (31 cases, and 1 with no value). Over amorphous materials of all sorts, they were 1% high and 2% for 50 bond lengths, and 1% high and 13% for 53 coordination numbers. No formation energy or thermal conductivity was compared.", "properties": {"density": {"bar": "met", "least_change_taken_as_resolved": "12%"}, "Young's modulus": {"bar": "missed, with an error in a change of 21% (23% among films), against a bar of 11% and 64% for predicting no change", "least_change_taken_as_resolved": "26%"}, "refractive index": {"bar": "missed, with an error in a change of 4.1% among films, against a bar of 3.5% and 19% for predicting no change", "least_change_taken_as_resolved": "7%"}, "dielectric constant κ": {"bar": "missed, with an error in a change of 37% (45% among films), against a bar of 15% and 90% for predicting no change", "least_change_taken_as_resolved": "45%"}, "Tauc gap": {"bar": "missed, with an error in a change of 23%, against a bar of 9% and 39% for predicting no change", "least_change_taken_as_resolved": "26%"}, "mean bond length": {"bar": "missed, with an error in a change of 2.7% among films, against a bar of 2% and 22% for predicting no change", "least_change_taken_as_resolved": "4%"}, "mean coordination number": {"bar": "missed, with an error in a change of 13% (15% among films), against a bar of 10% and 69% for predicting no change", "least_change_taken_as_resolved": "17%"}}}, "atoms_in_the_cell": {"Mg": 3, "N": 24, "O": 35, "Si": 34}, "density_g_per_cm3": 2.616, "youngs_modulus_gpa": 132.533, "mean_coordination": 4.0, "mean_bond_length_angstrom": 1.717, "formation_energy_ev_per_atom": -2.107, "bulk_modulus_gpa": 86.042, "shear_modulus_gpa": 53.3, "failures": [], "structure_from_the_learned_potential": {"cubic_cell_side_angstrom": 10.708, "positions_angstrom": {"Mg": [[10.426, 2.142, 8.182], [7.256, 9.107, 8.004], [3.707, 2.251, 3.458]], "N": [[3.542, 7.662, 5.656], [0.027, 9.403, 10.441], [2.673, 2.29, 1.524], [8.752, 10.307, 8.604], [7.304, 0.365, 0.251], [3.156, 8.742, 3.3], [9.563, 5.419, 2.896], [7.058, 5.015, 4.249], [5.768, 8.878, 4.344], [4.281, 6.568, 0.451], [5.489, 9.003, 1.59], [3.045, 2.009, 9.393], [5.654, 9.361, 9.46], [0.411, 4.351, 5.391], [0.741, 0.388, 8.424], [8.377, 7.861, 3.621], [8.773, 2.305, 9.369], [3.67, 7.492, 8.42], [9.113, 2.629, 3.777], [1.444, 7.009, 3.674], [6.473, 6.236, 2.265], [4.942, 0.87, 0.567], [2.918, 5.047, 9.723], [5.726, 5.717, 8.764]], "O": [[2.666, 2.606, 5.197], [0.935, 3.379, 10.284], [8.794, 3.512, 1.112], [8.04, 7.2, 8.4], [0.236, 1.226, 0.798], [1.548, 3.403, 7.725], [8.601, 3.694, 6.163], [5.996, 6.742, 6.226], [4.493, 0.437, 3.313], [5.432, 9.105, 6.999], [1.591, 5.451, 1.587], [6.794, 2.241, 4.952], [3.317, 10.195, 8.152], [0.391, 3.384, 2.281], [4.236, 6.096, 3.655], [0.157, 9.146, 4.408], [6.539, 3.07, 10.703], [10.574, 7.502, 1.718], [1.815, 7.42, 10.707], [9.95, 6.869, 5.538], [8.111, 4.975, 9.749], [1.527, 6.422, 6.795], [1.1, 9.84, 2.151], [10.051, 6.79, 10.017], [4.914, 3.725, 3.018], [10.057, 5.626, 7.689], [6.114, 4.076, 6.631], [8.375, 9.113, 5.685], [7.787, 0.008, 3.748], [2.42, 10.691, 10.639], [6.869, 7.239, 10.683], [10.415, 8.36, 7.968], [3.853, 5.31, 6.952], [6.898, 1.999, 2.355], [0.048, 2.087, 6.12]], "Si": [[4.449, 9.054, 8.383], [2.225, 3.539, 9.255], [7.437, 9.202, 4.254], [9.832, 3.168, 5.259], [7.136, 3.775, 5.423], [4.241, 6.181, 9.459], [0.899, 10.476, 0.707], [5.471, 5.45, 7.091], [9.691, 6.985, 8.465], [2.592, 6.052, 0.454], [0.161, 5.774, 6.274], [6.379, 1.717, 0.875], [1.475, 3.099, 6.056], [5.715, 7.303, 1.154], [7.644, 1.63, 3.71], [5.191, 8.093, 5.728], [2.319, 0.489, 8.912], [4.662, 9.599, 3.099], [5.554, 5.13, 3.263], [7.168, 6.244, 9.471], [5.796, 10.081, 0.238], [8.277, 0.753, 9.668], [3.058, 6.76, 6.993], [0.251, 7.793, 0.179], [7.944, 6.204, 3.247], [0.428, 6.196, 2.546], [8.09, 3.488, 10.362], [1.105, 2.625, 1.064], [3.131, 7.185, 4.043], [9.546, 3.728, 2.503], [1.408, 8.788, 3.347], [3.406, 1.444, 0.322], [9.567, 8.253, 4.849], [10.372, 9.833, 8.766]]}}, "structure_relaxed_by_dft": {"cubic_cell_side_angstrom": 10.689, "positions_angstrom": {"Mg": [[10.417, 2.135, 8.164], [7.264, 9.098, 7.944], [3.686, 2.243, 3.451]], "N": [[3.532, 7.663, 5.65], [0.023, 9.397, 10.43], [2.672, 2.296, 1.518], [8.752, 10.289, 8.583], [7.299, 0.375, 0.246], [3.139, 8.703, 3.271], [9.538, 5.411, 2.896], [7.042, 4.974, 4.235], [5.743, 8.863, 4.328], [4.273, 6.556, 0.457], [5.482, 8.989, 1.585], [3.041, 2.015, 9.374], [5.678, 9.338, 9.44], [0.403, 4.338, 5.382], [0.753, 0.387, 8.405], [8.348, 7.842, 3.62], [8.77, 2.303, 9.347], [3.664, 7.493, 8.408], [9.092, 2.618, 3.766], [1.434, 6.982, 3.696], [6.443, 6.232, 2.283], [4.94, 0.868, 0.557], [2.914, 5.044, 9.71], [5.718, 5.714, 8.74]], "O": [[2.667, 2.603, 5.178], [0.93, 3.389, 10.267], [8.787, 3.518, 1.103], [8.028, 7.195, 8.371], [0.229, 1.241, 0.8], [1.537, 3.387, 7.708], [8.582, 3.662, 6.164], [5.988, 6.714, 6.193], [4.464, 0.435, 3.291], [5.439, 9.082, 6.984], [1.593, 5.449, 1.593], [6.783, 2.204, 4.955], [3.341, 10.193, 8.14], [0.395, 3.384, 2.291], [4.218, 6.066, 3.662], [0.142, 9.12, 4.399], [6.531, 3.077, 10.673], [10.58, 7.514, 1.75], [1.803, 7.409, 10.682], [9.902, 6.846, 5.538], [8.106, 4.973, 9.711], [1.517, 6.413, 6.786], [1.102, 9.861, 2.167], [10.014, 6.787, 10.022], [4.896, 3.703, 3.001], [10.046, 5.604, 7.69], [6.085, 4.048, 6.616], [8.337, 9.102, 5.686], [7.772, 10.686, 3.717], [2.419, 10.676, 10.622], [6.868, 7.213, 10.674], [10.416, 8.336, 7.957], [3.833, 5.308, 6.947], [6.889, 2.01, 2.346], [0.056, 2.064, 6.1]], "Si": [[4.463, 9.044, 8.373], [2.223, 3.541, 9.237], [7.407, 9.181, 4.234], [9.814, 3.15, 5.248], [7.118, 3.744, 5.42], [4.236, 6.181, 9.44], [0.894, 10.471, 0.711], [5.456, 5.432, 7.072], [9.678, 6.969, 8.459], [2.588, 6.047, 0.455], [0.154, 5.76, 6.264], [6.37, 1.724, 0.867], [1.473, 3.091, 6.043], [5.706, 7.291, 1.157], [7.63, 1.619, 3.696], [5.181, 8.075, 5.713], [2.328, 0.496, 8.888], [4.638, 9.576, 3.08], [5.536, 5.109, 3.263], [7.158, 6.239, 9.443], [5.803, 10.062, 0.236], [8.279, 0.753, 9.647], [3.044, 6.767, 6.986], [0.243, 7.79, 0.196], [7.921, 6.185, 3.246], [0.427, 6.177, 2.563], [8.088, 3.489, 10.332], [1.105, 2.634, 1.066], [3.118, 7.163, 4.046], [9.526, 3.724, 2.499], [1.39, 8.76, 3.329], [3.409, 1.45, 0.321], [9.531, 8.234, 4.85], [10.367, 9.814, 8.747]]}}, "run_times": ["melt and quench on the learned potential PET-MAD-S 1.6 (with VASP's single points, to correct its pressure), 6 runs (96 to 103 atoms): 7,192 to 8,118 s each on 4 vCPUs (AMD EPYC).", "r²SCAN+rVV10 relaxation in VASP, 6 runs (96 to 103 atoms): 232 to 325 s each on 16 vCPUs (AMD EPYC, Intel Xeon).", "r²SCAN response to a field in VASP, 4 runs (96 to 103 atoms): 570 to 1,436 s each on 16 vCPUs (AMD EPYC, Intel Xeon).", "r²SCAN response to a field in VASP (again, by damped steps, as the Born charges had missed their sum rule) (103 atoms): 1,946 s on 16 vCPUs (AMD EPYC).", "r²SCAN+rVV10 force constants in VASP, 4 runs (96 to 103 atoms): 474 to 603 s each on 16 vCPUs (AMD EPYC).", "r²SCAN+rVV10 elastic constants in VASP, 6 runs (96 to 103 atoms): 573 to 889 s each on 16 vCPUs (AMD EPYC, Intel Xeon).", "HSE06 levels in VASP, 4 runs (96 to 103 atoms): 92 to 165 s each on 16 vCPUs (AMD EPYC, Intel Xeon).", "r²SCAN optical spectrum in VASP, 4 runs (96 to 103 atoms): 369 to 601 s each on 16 vCPUs (AMD EPYC, Intel Xeon)."]}